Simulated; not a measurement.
{"formula": "CaEuAl3O7", "space_group": "P2_1", "property": "electric field gradients and quadrupole couplings", "method": {"name": "r²SCAN", "program": "dft", "known_error": "In our tests on 74 crystals, none a known magnet or with a U, 83 quadrupole couplings lay typically 10% from the measured ones, but small ones can be far off, and in four salts with nearly degenerate d orbitals Fe's Mössbauer splittings were mostly 1.6 to 3 times too large."}, "notes": ["The gradients are for atoms at rest. Vzz is the tensor's principal value of largest size. A coupling is the size of eQVzz/h, for the isotope's tabulated quadrupole moment Q (Stone, IAEA, INDC(NDS)-0833, 2021). A site's number counts its element's sites in the structure's order.", "Spin–orbit coupling is left out, which can move the gradients at and beside Eu. In our tests it moved some heavy elements' by next to nothing, and Bi's in Bi₂Se₃ by over half.", "The gradients are those of the magnetic state, whose order, uneven filling of the orbitals or slight distortion can give a site a gradient or an asymmetry that the structure's symmetry forbids. Where it makes a site's atoms differ, the largest is given. An NQR line leaves out the hyperfine field of that order, which would split it.", "The remaining notes are on the crystal's structure and ground state.", "r²SCAN puts Eu's filled 4f levels too high, which narrows the gap of a compound of divalent Eu or closes it, and its volume can be 5% too small. It also binds trivalent Eu too weakly, by about 0.6 eV for each Eu atom beyond its usual error, in our test against measurement.", "Beside the open 4f shell of trivalent Ce, Eu or Yb, the gap in r²SCAN usually opens at the 4f levels, and was 4 to 8 times too narrow in our tests on five oxides.", "r²SCAN can choose the wrong magnetic order, or give one to a crystal that really has none."], "caution": "Some of these results are doubtful; see the notes after them.", "structure": {"cell": {"a": 5.092, "b": 7.72, "c": 7.729, "beta": 89.69}, "sites": [["Ca", "2a", 0.023, 0, 0.4203], ["Eu", "2a", 0.0051, 0.6801, 0.0939], ["Al", "2a", 0.4549, 0.4859, 0.8923], ["Al", "2a", 0.463, 0.1982, 0.6054], ["Al", "2a", 0.5013, 0.8413, 0.7584], ["O", "2a", 0.1974, 0.6983, 0.3786], ["O", "2a", 0.2047, 0.9816, 0.099], ["O", "2a", 0.2843, 0.4212, 0.0826], ["O", "2a", 0.3044, 0.6878, 0.8636], ["O", "2a", 0.3037, 0.008, 0.6773], ["O", "2a", 0.3124, 0.3535, 0.7375], ["O", "2a", 0.3228, 0.2349, 0.4033]], "relaxed_in": "r²SCAN", "starting_structure": "a guess, made by putting other elements into another crystal's structure, and relaxing or resizing it with learned potentials"}, "values": {"sites": {"Ca": {"Vzz_1e21_V_per_m2": -4.03, "asymmetry": 0.27, "isotope": "43Ca", "quadrupole_coupling_size_MHz": 3.97, "highest_NQR_line_MHz": 0.845}, "Eu": {"Vzz_1e21_V_per_m2": null}, "Al1": {"Vzz_1e21_V_per_m2": -1.94, "asymmetry": 0.6, "Vzz_axis": "towards a neighbouring O", "isotope": "27Al", "quadrupole_coupling_size_MHz": 6.89, "highest_NQR_line_MHz": 1.95}, "Al2": {"Vzz_1e21_V_per_m2": -1.81, "asymmetry": 0.42, "Vzz_axis": "towards a neighbouring O", "isotope": "27Al", "quadrupole_coupling_size_MHz": 6.41, "highest_NQR_line_MHz": 1.86}, "Al3": {"Vzz_1e21_V_per_m2": 0.73, "asymmetry": 0.55, "Vzz_axis": "at 79° to its shortest bond (to O)", "isotope": "27Al", "quadrupole_coupling_size_MHz": 2.57, "highest_NQR_line_MHz": 0.732}, "O1": {"Vzz_1e21_V_per_m2": 1.35, "asymmetry": 0.63, "isotope": "17O", "quadrupole_coupling_size_MHz": 0.834, "highest_NQR_line_MHz": 0.235}, "O2": {"Vzz_1e21_V_per_m2": 1.26, "asymmetry": 0.78, "isotope": "17O", "quadrupole_coupling_size_MHz": 0.782, "highest_NQR_line_MHz": 0.215}, "O3": {"Vzz_1e21_V_per_m2": -0.42, "asymmetry": 0.52, "isotope": "17O", "quadrupole_coupling_size_MHz": 0.262, "highest_NQR_line_MHz": 0.075}, "O4": {"Vzz_1e21_V_per_m2": -1.47, "asymmetry": 0.49, "isotope": "17O", "quadrupole_coupling_size_MHz": 0.908, "highest_NQR_line_MHz": 0.261}, "O5": {"Vzz_1e21_V_per_m2": -1.07, "asymmetry": 0.58, "isotope": "17O", "quadrupole_coupling_size_MHz": 0.66, "highest_NQR_line_MHz": 0.187}, "O6": {"Vzz_1e21_V_per_m2": -0.64, "asymmetry": 0.99, "isotope": "17O", "quadrupole_coupling_size_MHz": 0.397, "highest_NQR_line_MHz": 0.105}, "O7": {"Vzz_1e21_V_per_m2": -1.46, "asymmetry": 0.99, "isotope": "17O", "quadrupole_coupling_size_MHz": 0.904, "highest_NQR_line_MHz": 0.24}}}, "ground_state": {"method": "r²SCAN", "program": "dft", "energy_above_hull_meV_per_atom": 24, "magnetic_order": "ferromagnetic", "kind_of_order_is_decided_in_this_method": false}, "notes_on_the_results": {"notes": ["In 10²¹ V/m², Vzz comes out as −18.9 (asymmetry 0.15) at Eu. That isn't given as a value, since the f shell isn't half full, and this calculation can't be relied on for which of its orbitals are filled.", "By Löwdin's projections, Al1's p orbital along the axis of Vzz holds 0.44 electrons, and the two across it 0.40 each on average; Al2's p orbital along the axis of Vzz holds 0.44 electrons, and the two across it 0.41 each on average; Al3's p orbital along the axis of Vzz holds 0.40 electrons, and the two across it 0.41 each on average. These counts move charge from anions to cations, so they compare only between sites with like neighbours, and to about 0.03 electron. In our tests an imbalance of under 0.2 electron followed the gradient poorly.", "Where the asymmetry is near 1, Vzz's sign and axis say little.", "The remaining notes are on the crystal's structure and ground state.", "Its Eu has a moment of about 6 μB, which marks it as trivalent, or nearly so. The real trivalent ion has no moment in its ground state, since its orbital moment, which is left out here, cancels its spin. r²SCAN also puts its one empty majority-spin 4f level at or just above the Fermi level, which closes any real gap or makes it far too narrow.", "The magnetic order is undecided, since the lowest states are too close to rank with confidence."]}, "run_times": {"this_property": ["r²SCAN single point with electric field gradients (24 atoms, 128 k-points, spin-polarised): 2.2 min on 16 vCPUs (Intel Xeon).", "r²SCAN single point (24 atoms, 128 k-points, spin-polarised): 3.1 min on 16 vCPUs (Intel Xeon).", "Together these used 85 vCPU-minutes."]}}